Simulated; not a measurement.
{"formula": "CaHf2WO8", "space_group": "Cmmm", "property": "lattice thermal conductivity", "of": {"temperature_K": 300}, "method": {"name": "harmonic phonons by finite displacements in r²SCAN", "program": "Our DFT code for the forces and phonopy 4.13 for the interpolation, with our own scripts for the force constants and sums", "known_error": "In our tests of r²SCAN, 11 of 136 crystals with a measured structure had an imaginary mode, and in 7 crystals whose lowest mode was at 20i to 73i cm⁻¹, VASP's lay within 9 cm⁻¹ of it."}, "notes": ["Wavevectors q are in the reciprocal axes of the conventional cell.", "The values leave out spin–orbit coupling.", "The remaining notes are on the crystal's structure and ground state.", "The gap in r²SCAN is typically 20 to 30% too narrow, by our tests."], "caution": "Some of these results are doubtful; see the notes after them.", "values": {"conductivity_W_per_m_K": null}, "structure": {"cell": {"a": 6.773, "b": 6.878, "c": 6.507}, "sites": [["Ca", "2a", 0, 0, 0], ["Hf", "4l", 0, 0.5, 0.2454], ["W", "2d", 0, 0, 0.5], ["O", "4i", 0, 0.3197, 0], ["O", "4j", 0, 0.2875, 0.5], ["O", "8o", 0.1965, 0, 0.2913]], "relaxed_in": "r²SCAN", "starting_structure": "a calculated one from the Alexandria database"}, "ground_state": {"method": "r²SCAN", "program": "our DFT code", "energy_above_hull_meV_per_atom": 117, "magnetic_order": "none"}, "notes_on_the_results": {"notes": ["No conductivity was calculated, since the Boltzmann equation needs every phonon to be real.", "There are imaginary modes at 1 of the 8 wavevectors that were calculated. The lowest calculated mode is 16i cm⁻¹ at q = (1, 0, 1/2). It has 72% of its kinetic energy on Hf and 27% on W, and moves the atoms mostly along b. Hf moves furthest. So the crystal would probably distort at 0 K, unless zero-point motion prevents it. Heat can make such a structure stable, which harmonic phonons can't show."]}, "run_times": {"this_property": ["Our DFT code, r²SCAN single point, 15 runs (12 atoms, 128 k-points): 15 to 43 s each on 4 vCPUs (Intel Xeon), summing to 8.3 min.", "Our DFT code, r²SCAN single point, 63 runs: from 12 s (24 atoms, 64 k-points) to 98 s (48 atoms, 32 k-points) on 16 vCPUs, summing to 34 min.", "Our DFT code, r²SCAN DFPT permittivity and Born charges with their ground state (12 atoms, 72 k-points, further k-points of its own for the field's response): 8 s on 16 vCPUs (AMD EPYC).", "phonopy, phonon spectrum and thermal properties from given force constants (12 atoms): 3 s on 4 vCPUs (AMD EPYC).", "phonopy, phonon density of states from given force constants (12 atoms): 2 s on 4 vCPUs (AMD EPYC).", "Together these used 9.6 vCPU-hours."]}}